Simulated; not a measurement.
{"formula": "PbSb2Te4", "space_group": "R-3m", "property": "electric field gradients and quadrupole couplings", "method": {"name": "r²SCAN+rVV10", "program": "dft", "known_error": "These runs use's own PAW data, which differ from the ground state's."}, "notes": ["The gradients are for atoms at rest. Vzz is the tensor's principal value of largest size. A coupling is the size of eQVzz/h, for the isotope's tabulated quadrupole moment Q (Stone, IAEA, INDC(NDS)-0833, 2021). A site's number counts its element's sites in the structure's order.", "Spin–orbit coupling is left out, which can move the gradients at and beside Pb, Sb and Te. In our tests it moved some heavy elements' by next to nothing, and Bi's in Bi₂Se₃ by over half.", "We haven't compared a gradient at Pb with measurement, so the known error doesn't cover it.", "The remaining notes are on the crystal's structure and ground state.", "Without spin–orbit coupling, the gap in r²SCAN+rVV10 of a compound of Pb, Bi or Po can be far wider than the real one, as it is in PbTe and Bi₂Te₃.", "With spin–orbit coupling a gap in r²SCAN+rVV10 is usually too narrow, so it needn't be nearer the real one than the gap without."], "structure": {"cell": {"a": 4.363, "c": 42.3}, "sites": [["Pb", "3a", 0, 0, 0], ["Sb", "6c", 0, 0, 0.4265], ["Te", "6c", 0, 0, 0.132], ["Te", "6c", 0, 0, 0.2862]], "relaxed_in": "r²SCAN+rVV10", "starting_structure": "a calculated one from the Materials Project"}, "values": {"sites": {"Pb": {"Vzz_1e21_V_per_m2": -1.52, "asymmetry": 0.0}, "Sb": {"Vzz_1e21_V_per_m2": -0.46, "asymmetry": 0.0, "Vzz_axis": "along c", "isotope": "121Sb", "quadrupole_coupling_size_MHz": 6.01, "highest_NQR_line_MHz": 1.8}, "Te1": {"Vzz_1e21_V_per_m2": -8.13, "asymmetry": 0.0}, "Te2": {"Vzz_1e21_V_per_m2": 9.32, "asymmetry": 0.0}}}, "ground_state": {"method": "r²SCAN+rVV10", "program": "dft", "energy_above_hull_meV_per_atom": 7, "magnetic_order": "none"}, "notes_on_the_results": {"notes": ["By Löwdin's projections in the DFT code, Sb's p orbital along the axis of Vzz holds 0.91 electrons, and the two across it 0.91 each on average. These counts move charge from anions to cations, so they compare only between sites with like neighbours, and to about 0.03 electron. In our tests an imbalance of under 0.2 electron followed the gradient poorly."]}, "run_times": {"this_property": ["r²SCAN+rVV10 single point with electric field gradients (7 atoms, 2,000 k-points): 46 s on 4 vCPUs (Intel Xeon).", "r²SCAN+rVV10 single point with electric field gradients on a coarser k-mesh as a check (7 atoms, 968 k-points): 36 s on 4 vCPUs (Intel Xeon).", "r²SCAN+rVV10 single point (7 atoms, 196 k-points): 19 s on 4 vCPUs (AMD EPYC).", "Together these used 6.7 vCPU-minutes."]}}